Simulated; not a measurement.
{"formula": "Dy2S3", "space_group": "Pnma", "property": "electronic permittivity and Born charges", "method": {"name": "HSE06 perturbation theory, with the ions held, on the structure from r²SCAN", "program": "our DFT code", "known_error": "In our tests of HSE06 on 19 crystals without moments, the electronic permittivity was typically 2% from the measured one, and at worst 35% too low, but no tested crystal had 4f in the core."}, "notes": ["The indices and the reflectance, at normal incidence, hold well below the gap and above the vibrations, and the polarisability is by Clausius and Mossotti's relation. A single permittivity is a mean over directions, and the single index and the reflectance follow from the mean electronic permittivity. The principal indices are listed lowest first, and the birefringence is their spread.", "Tensors have x along a and y in the plane of a and b, and a Born tensor is that of the atom at its site's listed position, with a row for each direction of the field. An element's sites are numbered in the structure's order.", "The structure's stability wasn't tested in HSE06.", "The remaining notes are on the crystal's structure and ground state.", "A real form can lie above another if it is made at high pressure or temperature. DFT can also misrank two forms, as r²SCAN puts rutile above anatase, and hcp Co above bcc.", "Dy is calculated as trivalent, with its 4f electrons held in the core, so their moment and levels are left out. Its PAW file is pslibrary's, regenerated with an added f projector that was set by agreement with VASP."], "caution": "Some of these results are doubtful; see the notes after them.", "values": {"electronic_permittivity": 6.89, "refractive_index": 2.62, "principal_refractive_indices": [2.589, 2.62, 2.665], "birefringence": 0.076, "reflectance_below_the_gap": 0.201, "electronic_polarisability_Å3_per_formula_unit": 17.0, "electronic_permittivity_tensor": [[6.86, 0, 0], [0, 6.7, 0], [0, 0, 7.1]], "born_charges_e": [{"site": "Dy1", "mean": 3.91, "tensor": [[4.16, 0, 0.11], [0, 3.6, 0], [-0.34, 0, 3.96]]}, {"site": "Dy2", "mean": 3.84, "tensor": [[3.57, 0, 0.02], [0, 4.21, 0], [-0.19, 0, 3.73]]}, {"site": "S1", "mean": -2.5, "tensor": [[-2.46, 0, -0.41], [0, -2.78, 0], [-0.45, 0, -2.26]]}, {"site": "S2", "mean": -2.64, "tensor": [[-3.05, 0, -0.05], [0, -2.1, 0], [-0.05, 0, -2.76]]}, {"site": "S3", "mean": -2.6, "tensor": [[-2.23, 0, 0.54], [0, -2.92, 0], [0.26, 0, -2.66]]}]}, "measured": ["Measured on Dy2S3 (γ, Th3P4-defect structure, I-43d): electronic permittivity 7.8."], "structure": {"cell": {"a": 10.617, "b": 3.862, "c": 10.468}, "sites": [["Dy", "4c", 0.0102, 0.25, 0.1866], ["Dy", "4c", 0.1918, 0.25, 0.5039], ["S", "4c", 0.1191, 0.25, 0.9444], ["S", "4c", 0.2727, 0.25, 0.1955], ["S", "4c", 0.4539, 0.25, 0.873]], "relaxed_in": "r²SCAN", "starting_structure": "a measured one from the Crystallography Open Database"}, "ground_state": {"method": "r²SCAN", "program": "our DFT code", "energy_above_hull_meV_per_atom": 7, "magnetic_order_without_4f_moments": "none"}, "notes_on_the_results": {"notes": ["The field's k-mesh was a little too coarse. So HSE06's response is corrected by two thirds of the change that r²SCAN shows from that mesh to a converged one, since HSE06's electronic permittivity changed by about that share in our tests. Uncorrected, the mean electronic permittivity is 6.75.", "Where the gap without exact exchange is narrow or closed, as it is here, HSE06's electronic permittivity can be far off.", "The remaining notes are on the crystal's structure and ground state.", "The crystal lies 7 meV per atom above another structure of this formula, one built by analogy with a form of Tm₂S₃, in space group Ia-3.", "At its size, the gap in r²SCAN is typically 20 to 40% too narrow, by our tests, and can be under half the real one."]}, "run_times": {"this_property": ["Our DFT code, HSE06 single point (20 atoms, 20 k-points): 2.6 min on 16 vCPUs (Intel Xeon).", "Our DFT code, HSE06 DFPT permittivity and Born charges with their ground state (20 atoms, 20 k-points): 20 min on 32 vCPUs (Intel Xeon).", "Our DFT code, r²SCAN DFPT permittivity and Born charges with their ground state, 2 runs (20 atoms): 97 s (20 k-points) and 4.3 min (72 k-points, 504-point k-mesh for the field's response in a reduced basis) on 16 vCPUs.", "Together these used 13 vCPU-hours."]}}